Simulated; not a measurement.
{"title": "Selective deposition: H₂ [hydrogen] on what Ru(tmm)(CO)₃ [tricarbonyl(trimethylenemethane)ruthenium] leaves on methylated amorphous SiO₂ (a model of SiOCH), with 2.8 Si–CH₃ and 1.4 OH per nm²", "notation": "A star marks what is bound to the surface. ·H marks a molecule or ligand that has taken up a hydrogen. tmm is trimethylenemethane and CO is carbonyl. ·H₂ marks one that has taken up two. Where an atom is called the face's, it may be the fragment's.", "series": [{"series": "Selective deposition: H₂ [hydrogen] on what Ru(tmm)(CO)₃ [tricarbonyl(trimethylenemethane)ruthenium] leaves on each surface", "what_changes": "the surface"}, {"series": "Selective deposition: H₂ [hydrogen] on what each precursor leaves on methylated amorphous SiO₂ (a model of SiOCH), with 2.8 Si–CH₃ and 1.4 OH per nm²", "what_changes": "the precursor"}, {"series": "Selective deposition: each co-reactant on what Ru(tmm)(CO)₃ [tricarbonyl(trimethylenemethane)ruthenium] leaves on methylated amorphous SiO₂ (a model of SiOCH), with 2.8 Si–CH₃ and 1.4 OH per nm²", "what_changes": "the co-reactant"}], "method": {"slab": "The slab was cut from a glass that the learned potential PET-MAD-S 1.6 quenched from the melt, and that r²SCAN+rVV10 relaxed to zero stress. Its lower part is held, and the cut bonds there are capped with H or OH. That potential chose which silanols to condense, and CH₃ then took the place of four of the six OH that were left. One OH lies in the open, and the other is sheltered, on a Si that also bears a CH₃. r²SCAN+rVV10 relaxed that, and found none of a learned potential's annealed forms lower. It carries the product of the fastest first reaction that was found, O–H* + Ru(tmm)(CO)₃ → O–Ru(CO)₃(tmm·H)*. For this record DFT relaxed all but the 34 held atoms of the slab's 126 (RuSi₂₉C₁₁H₂₆O₅₉), in a periodic cell of 12.05 by 12.04 Å at 91° (1.45 nm²) that is 30 Å high.", "dft": "Plane-wave PAW DFT, with a cutoff of 540 eV (around which the plane waves fade out), the Γ point alone, Gaussian smearing of 0.01 eV and a dipole correction. Each gas is one molecule in a box, at the same cutoff. Structures were converged on r²SCAN+rVV10's own forces, to 0.03 eV/Å unless a doubt says otherwise, by our optimiser, in which a learned potential only chooses the next point. Each energy is then a single point with a search for lower electronic states, magnetic ones included. The values in HSE06-D3(BJ), optB88-vdW, rev-vdW-DF2 and ωB97M-V are such single points on r²SCAN+rVV10's structures, and not those methods' own minima or saddles.", "search_for_poses": "The bound state is the lowest unreacted one that the searches for reactions met, so only places near the reacting sites were tried.", "search_for_reactions": "The sorts of reaction were chosen by rule, from the molecule's groups and the face's sites. Each was searched with the potential PET-MAD (PET-MAD-S 1.6, learned from r²SCAN without spin), with D3(BJ) added, from many docked starts at a few sites of each kind, by climbing from half-made bonds and by driving them. A second search with a learned potential proposed further paths. DFT followed the likeliest paths of the likeliest sorts, going by their tops and by how firmly their products are held. A product is its own path's, and a lower one may lie at another site. A saddle has a negative curvature in DFT, and was followed down on both sides. No barrier was searched for between the gas, the bound state and a path's own start. A lower path, or another reaction altogether, may exist.", "warnings": "The optimiser's points go through the program's interface for dynamics, which can warn of a trajectory's energy whenever the search jumps to an unrelated structure. A real change of electronic state at a given structure shows against its single point, and is then listed as a doubt.", "states": "All of these are r²SCAN+rVV10's, unless a key names another method. An atom's number is its place in the cell, and a bonded neighbour is any atom within about 1.3 times the sum of the covalent radii, which at a saddle can be a mere contact. Energies count from the surface before the step, with any arriving gas far away. An imaginary wavenumber is from DFT's curvature along a direction that the optimiser's model gave, so its size is a lower limit. A slab's gap and edges are those of the whole thin slab at its k-points, surface states and underside included, so they aren't the material's own. Where a molecule has no bound empty level, its LUMO is a state of its box. The dipole is the whole cell's, and is positive where its positive end is on top. Lists of vibrations hold the other atoms still, and so can give a smaller imaginary one. Positions are those of the molecule and the atoms that hold it, with the vacuum along +z."}, "known_errors": ["This method's transition states missed our check against measurements: r²SCAN+rVV10 put 18 of 19, mostly of small molecules on silicon and metals, lower against the gas than experiments do, and was off by 0.38 eV on average (76% of their mean size, or 3.7 decades in a rate at 250 °C), and rev-vdW-DF2 by 0.30 eV (59%). A second check judged r²SCAN+rVV10's mean errors by pass marks that we fixed beforehand. Its measurements are mostly of small molecules, and its desorptions mostly of weakly bound ones, near 200 K. The 55 free-energy barriers to desorption from metals were 22% off, mostly too high, which passes, but is no better than guessing one value for all (rev-vdW-DF2 was 30% off, mostly too low, and misses). Without Au and Ag r²SCAN+rVV10's error is 32%, which would miss. The 31 on bare oxides and graphite were 18% off, which passes (rev-vdW-DF2 was 29% off, and misses). The 20 prefactors of desorption were 1.5 decades off, mostly too high, which only just passes, but is no better than guessing one value for all. The 16 free-energy barriers to a first reaction on metals were 26% off, mostly too low, which misses (rev-vdW-DF2 was 26% off, mostly too low, and misses). The 14 free-energy barriers to a layer's decomposition on metals were 51% off, mostly too high, which misses, and is no better than guessing one value for all (rev-vdW-DF2 was 50% off, and misses). The worst was four times too high, in a perfect layer that left its fragments no free site, and 3 more layers gave no value. The 10 chances that a precursor reacts at a collision were 4.2 decades off, too high in 8, which misses, and is no better than guessing one value for all (rev-vdW-DF2 was 4.0 decades off, too high in 8, and misses). About half of those references are our estimates from the dose that saturates a face, whereas the calculation is for its best site. The 12 chances that H₂ or CH₄ reacts at a collision with a metal were 1.6 decades off, too high in 12, which passes (rev-vdW-DF2 was 1.0 decades off, too high in 10, and passes). The 43 full layers' densities were 27% off, which misses. On metals the outcome was right for 42 of 43 molecules that react on heating, and 18 of 27 that leave whole, which misses. Another 5 of its slowest cases hadn't ended. No rate was checked for a precursor of Mo, Ru or Hf, on a native oxide, or for any precursor on a layer.", "In r²SCAN+rVV10, 39 bound states moved by 0.02 eV on average (1% of the binding), and by 0.2 eV at most. The tops of 34 fastest reactions moved by 0.11 eV (11% of the barrier): four were lower by 0.1 to 0.5 eV, and three were higher, the worst by 0.8 and 1.2 eV. Once a slower reaction's top fell by 0.5 eV, which made it the fastest. Both searches share their potentials and their rules for sites, so they can miss the same path.", "Outside the rates, energies are electronic ones, extrapolated to no smearing, with no zero-point, thermal or entropy terms and no spin–orbit coupling. They hold for this slab and coverage, and the slab's size wasn't varied for this case.", "The face is one ideal slab, without steps, defects or impurities other than any that its description names, and it carries one such molecule in each cell.", "These are calculated steps on ideal slabs, and no forecast of whether or where a film grows, even where the methods agree. A rule that we built on such steps called 22 of 50 published cases of selective deposition rightly (44%), where always saying “no selectivity” gets 25.", "The SiOCH slab may not be in its lowest form. "], "doubts": ["This is one patch of 1.5 nm² of one glass, whose sites differ from each other and from other patches'. It has strained small rings, and hollows about 5 Å deep. Its methyls are all on top, where a real low-k film also has them inside, and often pores.", "The fragment is taken as given. By r²SCAN+rVV10 at 250 °C and 10 Pa it forms at 10^-5.6 s⁻¹ for each site, and falls back at 10^0.4 s⁻¹. That first reaction has doubts of its own."], "binding": {"value": {"quantity": "adsorption energy, which is negative where it binds. With its sign turned it's the barrier to desorption, if none lies in the way of adsorption", "eV": {"r²SCAN+rVV10": -0.07, "HSE06-D3(BJ)": -0.07, "optB88-vdW": -0.09, "rev-vdW-DF2": -0.09, "ωB97M-V": -0.04}, "agreement": "The slab's 5 methods with dispersion agree on the sign, and span 0.05 eV, about a value near zero."}, "held_by": "no bond or hydrogen bond, going by distances", "shortest_distances_Å": {"its H to the face's O": 2.69}, "states": {"the surface alone": {"bonded_neighbours_Å": {"Si75": "O73 1.61, O64 1.62, O80 1.62, O89 1.65", "O80": "Si75 1.62, Si79 1.65"}, "bader_charges_e": {"Si75": 3.35, "O80": -1.68}, "gap_eV": {"r²SCAN+rVV10": 4.04, "HSE06-D3(BJ)": 5.14}, "band_edges_from_the_vacuum_eV": {"r²SCAN+rVV10": {"highest_filled": -6.3, "lowest_empty": -2.26}, "HSE06-D3(BJ)": {"highest_filled": -6.89, "lowest_empty": -1.75}}, "dipole_e_Å": 0.17}, "the free molecule": {"bonded_neighbours_Å": {"H127": "H128 0.74", "H128": "H127 0.74"}, "bader_charges_e": {"H127": 0.0, "H128": 0.0}, "homo_lumo_gap_eV": {"r²SCAN+rVV10": 10.91, "HSE06-D3(BJ)": 11.49}}, "the bound molecule": {"bonded_neighbours_Å": {"Si75": "O73 1.61, O64 1.62, O80 1.62, O89 1.64", "O80": "Si75 1.62, Si79 1.66", "H127": "H128 0.74", "H128": "H127 0.74"}, "bader_charges_e": {"Si75": 3.35, "O80": -1.68, "H127": -0.02, "H128": 0.02, "sum over the atoms from the gas": 0.0}, "gap_eV": {"r²SCAN+rVV10": 4.02, "HSE06-D3(BJ)": 5.13}, "dipole_e_Å": 0.3}}, "vibrations": {"method": "r²SCAN+rVV10, harmonic, with imaginary wavenumbers written as negative", "moving_atoms": "H2", "zero_point_energy_less_the_reactants_eV": 0.05, "wavenumbers_per_cm": [4389, 265, 240, 139, 123, 66]}, "positions_Å": "O64 12.48 -2.66 13.33; O73 14.51 -2.56 14.87; Si75 13.37 -3.57 14.34; Si79 11.49 -5.57 14.93; O80 12.32 -4.22 15.39; O89 14.16 -4.86 13.71; H127 13.27 -3.53 18.62; H128 13.09 -3.62 17.90"}, "reactions": [{"sort": "transfer of its hydrogen to the fragment's tmm·H", "equation": "Ru(CO)₃(tmm·H)* + H₂ → RuH(CO)₃* + tmm·H₂", "reacting_bonds": {"where_the_path's_search_began": "with its hydrogen going to a CH₂ bonded to one C and one Ru", "bonds_to_form": ["H128–C113", "Ru110–H127"], "bonds_to_break": ["H127–H128"], "bonds_free_to_break_or_stay": ["Ru110–C113"]}, "outcome": "Two saddles were found on the path. The product has a lower form, which a learned potential found and DFT relaxed, and the way to it wasn't calculated.", "values": [{"quantity": "barrier, from the bound molecule to the highest saddle", "eV": {"r²SCAN+rVV10": 1.25, "HSE06-D3(BJ)": 1.23, "optB88-vdW": 1.26, "rev-vdW-DF2": 1.27, "ωB97M-V": 1.5}, "agreement": "The slab's 5 methods with dispersion span 0.27 eV, or 22% of r²SCAN+rVV10's value."}, {"quantity": "energy of the highest saddle, from the reactants apart", "eV": {"r²SCAN+rVV10": 1.18, "HSE06-D3(BJ)": 1.16, "optB88-vdW": 1.17, "rev-vdW-DF2": 1.18, "ωB97M-V": 1.46}, "agreement": "The slab's 5 methods with dispersion agree on the sign, and span 0.30 eV, or 25% of r²SCAN+rVV10's value."}, {"quantity": "reaction energy with all the products on the surface, from the reactants apart", "eV": {"r²SCAN+rVV10": -0.59, "HSE06-D3(BJ)": -0.67, "optB88-vdW": -0.57, "rev-vdW-DF2": -0.52, "ωB97M-V": -0.66}, "agreement": "The slab's 5 methods with dispersion agree on the sign, and span 0.15 eV, or 25% of r²SCAN+rVV10's value."}, {"quantity": "reaction energy with the by-product in the gas, from the reactants apart", "eV": {"r²SCAN+rVV10": 0.88, "HSE06-D3(BJ)": 0.7, "optB88-vdW": 0.95, "rev-vdW-DF2": 0.83, "ωB97M-V": 0.88}, "agreement": "The slab's 5 methods with dispersion agree on the sign, and span 0.25 eV, or 28% of r²SCAN+rVV10's value."}, {"quantity": "the same, with the product in its settled form", "eV": {"r²SCAN+rVV10": 0.74, "HSE06-D3(BJ)": 0.55, "optB88-vdW": 0.77, "rev-vdW-DF2": 0.71, "ωB97M-V": 0.73}, "agreement": "The slab's 5 methods with dispersion agree on the sign, and span 0.22 eV, or 30% of r²SCAN+rVV10's value."}, {"quantity": "desorption energy of the by-product, which includes the surface's relaxation afterwards, with no barrier searched for", "eV": {"r²SCAN+rVV10": 1.48, "HSE06-D3(BJ)": 1.37, "optB88-vdW": 1.51, "rev-vdW-DF2": 1.35, "ωB97M-V": 1.53}, "agreement": "The slab's 5 methods with dispersion agree on the sign, and span 0.18 eV, or 12% of r²SCAN+rVV10's value."}], "notes": ["HSE06-D3(BJ)'s values are less sure, since the program warned of saddle 1 (dispersion reference change)."], "states": [{"state": "the path's start", "is": "a minimum", "energy_eV": -0.07, "lengths_Å": {"H128–C113": 3.71, "Ru110–H127": 4.09, "H127–H128": 0.74, "Ru110–C113": 2.25}, "bonded_neighbours_Å": {"Ru110": "C125 1.86, C123 1.92, C121 1.93, C113 2.25, C114 2.25, C112 2.29, O106 2.08", "C113": "H117 1.08, H118 1.08, C112 1.41, Ru110 2.25", "H127": "H128 0.74", "H128": "H127 0.74"}, "bader_charges_e": {"Ru110": 1.11, "C113": -0.17, "H127": -0.02, "H128": 0.02, "sum over the atoms from the gas": 0.0}, "gap_eV": {"r²SCAN+rVV10": 4.02, "HSE06-D3(BJ)": 5.13}, "dipole_e_Å": 0.3}, {"state": "saddle 1", "is": "a saddle", "energy_eV": 0.92, "lengths_Å": {"H128–C113": 3.03, "Ru110–H127": 2.47, "H127–H128": 0.75, "Ru110–C113": 3.48}, "angles_deg": {"H127–H128–C113": 125, "Ru110–C113–H128": 46, "H128–H127–Ru110": 92, "C113–Ru110–H127": 70}, "imaginary_wavenumber_per_cm": 180, "bonded_neighbours_Å": {"Ru110": "C123 1.82, C125 1.87, C121 2.02, C114 2.16, O106 2.02", "C113": "H118 1.08, H117 1.08, C112 1.35", "H127": "H128 0.75", "H128": "H127 0.75"}, "bader_charges_e": {"Ru110": 1.13, "C113": -0.05, "H127": -0.03, "H128": 0.04}, "gap_eV": {"r²SCAN+rVV10": 2.35, "HSE06-D3(BJ)": 3.16}, "dipole_e_Å": 0.12, "other_bonds_since_the_reactants": "Ru110–C112 parted"}, {"state": "intermediate 1", "is": "a minimum", "energy_eV": 0.64, "lengths_Å": {"H128–C113": 2.72, "Ru110–H127": 1.9, "H127–H128": 0.79, "Ru110–C113": 3.82}, "other_bonds_since_the_reactants": "Ru110–H128 formed, and Ru110–C112 parted"}, {"state": "saddle 2", "is": "a saddle", "energy_eV": 1.18, "lengths_Å": {"H128–C113": 1.51, "Ru110–H127": 1.78, "H127–H128": 0.99, "Ru110–C113": 3.43}, "angles_deg": {"H127–H128–C113": 175, "Ru110–C113–H128": 32, "H128–H127–Ru110": 108, "C113–Ru110–H127": 45}, "imaginary_wavenumber_per_cm": 1131, "bonded_neighbours_Å": {"Ru110": "H127 1.78, C125 1.87, C123 1.89, C121 1.94, C114 2.22, O106 2.06", "C113": "H117 1.08, H118 1.09, C112 1.38", "H127": "H128 0.99, Ru110 1.78", "H128": "H127 0.99"}, "bader_charges_e": {"Ru110": 1.14, "C113": -0.14, "H127": -0.27, "H128": 0.27}, "gap_eV": {"r²SCAN+rVV10": 2.78, "HSE06-D3(BJ)": 3.66}, "dipole_e_Å": 0.13, "other_bonds_since_the_reactants": "Ru110–C112 parted"}, {"state": "the path's end", "is": "a minimum", "energy_eV": -0.59, "lengths_Å": {"H128–C113": 1.09, "Ru110–H127": 1.63, "H127–H128": 2.69, "Ru110–C113": 3.36}, "bonded_neighbours_Å": {"Ru110": "H127 1.63, C125 1.87, C121 1.88, C123 1.99, C114 2.35, O106 2.06", "C113": "H128 1.09, H118 1.09, H117 1.10, C112 1.49", "H127": "Ru110 1.63", "H128": "C113 1.09"}, "bader_charges_e": {"Ru110": 1.07, "C113": 0.03, "H127": -0.18, "H128": 0.03}, "gap_eV": {"r²SCAN+rVV10": 3.8, "HSE06-D3(BJ)": 4.95}, "dipole_e_Å": 0.21}, {"state": "the surface after the step", "is": "a minimum", "lengths_Å": {"Ru110–H127": 1.61}, "bonded_neighbours_Å": {"Ru110": "H127 1.61, C121 1.82, C125 1.87, C123 2.04, O106 1.96", "H127": "Ru110 1.61"}, "bader_charges_e": {"Ru110": 1.07, "H127": -0.17}, "gap_eV": {"r²SCAN+rVV10": 2.84, "HSE06-D3(BJ)": 3.97}, "band_edges_from_the_vacuum_eV": {"r²SCAN+rVV10": {"highest_filled": -6.62, "lowest_empty": -3.78}, "HSE06-D3(BJ)": {"highest_filled": -7.24, "lowest_empty": -3.27}}, "dipole_e_Å": 0.13}, {"state": "the leaving gas", "is": "a molecule of C₄H₈", "lengths_Å": {"H128–C113": 1.09}, "bonded_neighbours_Å": {"C113": "H118 1.09, H117 1.09, H128 1.09, C112 1.50", "H128": "C113 1.09"}, "bader_charges_e": {"C113": 0.04, "H128": 0.0}, "homo_lumo_gap_eV": {"r²SCAN+rVV10": 5.79, "HSE06-D3(BJ)": 6.18}}, {"state": "the settled product", "bonded_neighbours_Å": {"Ru110": "H127 1.61, C125 1.83, C121 1.86, C123 2.04, O106 1.96", "H127": "Ru110 1.61"}, "bader_charges_e": {"Ru110": 1.07, "H127": -0.18}, "gap_eV": {"r²SCAN+rVV10": 2.88, "HSE06-D3(BJ)": 4.02}, "dipole_e_Å": 0.1}], "vibrations_at_its_top": {"method": "r²SCAN+rVV10, harmonic, with imaginary wavenumbers written as negative", "moving_atoms": "C4H9", "zero_point_energy_less_the_reactants_eV": 0.05, "wavenumbers_per_cm": [3227, 3133, 3129, 3116, 3063, 3056, 3008, 1631, 1594, 1489, 1479, 1465, 1457, 1392, 1376, 1326, 1126, 1113, 1086, 1052, 1016, 1007, 976, 868, 844, 773, 741, 640, 571, 454, 437, 376, 214, 163, 149, 107, 72, 61, -1142]}, "positions_Å": {"saddle 2": "O106 11.17 1.02 15.87; H107 15.59 0.47 18.20; Ru110 12.03 -0.17 17.33; C111 15.69 1.33 17.54; C112 14.38 1.65 16.91; C113 14.28 1.69 15.53; C114 13.20 1.67 17.76; H115 16.48 1.15 16.81; H116 15.98 2.17 18.18; H117 15.17 1.61 14.92; H118 13.37 2.04 15.07; H119 12.45 2.39 17.43; H120 13.44 1.78 18.81; C121 10.93 -1.71 16.89; C123 10.79 0.32 18.67; C125 13.11 -1.13 18.51; H127 13.27 -0.53 16.10; H128 13.71 0.33 15.86", "the surface after the step": "O106 11.19 0.92 15.84; Ru110 12.31 -0.21 16.99; C121 11.56 -1.60 17.90; C123 12.24 1.19 18.47; C125 13.94 -0.94 17.55; H127 12.31 -1.28 15.79"}}, {"sort": "scission of its H–H bond across the fragment's bond to the face", "equation": "Ru(CO)₃(tmm·H)* + H₂ → RuH(CO)₃(tmm·H)* + H*, with that H on an atom that held the fragment", "reacting_bonds": {"where_the_path's_search_began": "with its hydrogen going to an O atom bonded to one Ru and one Si", "bonds_to_form": ["H128–O106", "Ru110–H127"], "bonds_to_break": ["H127–H128"], "bonds_free_to_break_or_stay": ["Ru110–O106"]}, "outcome": "Two saddles were found on the path.", "values": [{"quantity": "barrier, from the bound molecule to the highest saddle", "eV": {"r²SCAN+rVV10": 1.18, "HSE06-D3(BJ)": 1.1, "optB88-vdW": 1.17, "rev-vdW-DF2": 1.17, "ωB97M-V": 1.28}, "agreement": "The slab's 5 methods with dispersion span 0.18 eV, or 15% of r²SCAN+rVV10's value."}, {"quantity": "energy of the highest saddle, from the reactants apart", "eV": {"r²SCAN+rVV10": 1.11, "HSE06-D3(BJ)": 1.04, "optB88-vdW": 1.07, "rev-vdW-DF2": 1.08, "ωB97M-V": 1.24}, "agreement": "The slab's 5 methods with dispersion agree on the sign, and span 0.20 eV, or 18% of r²SCAN+rVV10's value."}, {"quantity": "reaction energy with all the products on the surface, from the reactants apart", "eV": {"r²SCAN+rVV10": 0.1, "HSE06-D3(BJ)": -0.03, "optB88-vdW": 0.13, "rev-vdW-DF2": 0.13, "ωB97M-V": 0.15}, "agreement": "The slab's 5 methods with dispersion lie on both sides of zero, and span 0.18 eV, or 180% of r²SCAN+rVV10's value."}], "notes": ["HSE06-D3(BJ)'s values are less sure, since the program warned of saddle 1 (dispersion reference change)."], "states": [{"state": "saddle 2", "is": "a saddle", "energy_eV": 1.11, "lengths_Å": {"H128–O106": 1.37, "Ru110–H127": 1.78, "H127–H128": 0.97, "Ru110–O106": 2.15}, "angles_deg": {"H127–H128–O106": 155, "Ru110–O106–H128": 58, "H128–H127–Ru110": 77, "O106–Ru110–H127": 70}, "imaginary_wavenumber_per_cm": 974, "bonded_neighbours_Å": {"O106": "Si71 1.60, Ru110 2.15", "Ru110": "H127 1.78, H128 1.83, C125 1.86, C123 1.90, C121 1.98, C114 2.20, O106 2.15", "H127": "H128 0.97, Ru110 1.78", "H128": "H127 0.97, Ru110 1.83"}, "bader_charges_e": {"O106": -1.43, "Ru110": 1.06, "H127": -0.24, "H128": 0.36, "sum over the atoms from the gas": 0.11}, "gap_eV": {"r²SCAN+rVV10": 2.61, "HSE06-D3(BJ)": 3.47}, "dipole_e_Å": -0.05, "other_bonds_since_the_reactants": "Ru110–C112 and Ru110–C113 parted"}, {"state": "the path's end", "is": "a minimum", "energy_eV": 0.1, "lengths_Å": {"H128–O106": 1.01, "Ru110–H127": 1.64, "H127–H128": 2.64, "Ru110–O106": 2.19}, "bonded_neighbours_Å": {"O106": "H128 1.01, Si71 1.64, Ru110 2.19", "Ru110": "H127 1.64, C125 1.84, C121 1.92, C123 1.97, C114 2.23, O106 2.19", "H127": "Ru110 1.64", "H128": "O106 1.01"}, "bader_charges_e": {"O106": -1.45, "Ru110": 0.97, "H127": -0.22, "H128": 0.61, "sum over the atoms from the gas": 0.39}, "gap_eV": {"r²SCAN+rVV10": 3.54, "HSE06-D3(BJ)": 4.34}, "dipole_e_Å": -0.45, "other_bonds_since_the_reactants": "Ru110–C112 and Ru110–C113 parted"}]}], "other_sorts_that_were_searched": [{"sort": "displacement of the fragment's CO", "equation": "Ru(CO)₃(tmm·H)* + H₂ → Ru(CO)₂(tmm·H)(H₂)* + CO", "outcome": "The potential ranked it behind those above, so DFT didn't follow it."}], "rates": {"about": "Rates are by transition-state theory, from each named method's energies on r²SCAN+rVV10's structures, with a value for each temperature. The spread is the range of the methods' logarithms. rev-vdW-DF2 and optB88-vdW are close kin, so their agreement shows little. Gases are ideal, with their translation, rigid rotation, symmetry number and spin. Calculated vibrations are r²SCAN+rVV10's harmonic ones, of the whole molecule and of the surface's light atoms that it engages. A small imaginary one counts as real, and any under 50 cm⁻¹ is raised to that. Estimated vibrations come from a rule of ours, which turns a gas's rigid motions into soft vibrations and is fitted to calculated ones, so their prefactors are only typical ones. On 919 calculated states, most of them outside that fit, it misses the free energy's thermal part by 12% on average (about 13-fold in a rate at 280 °C), and by far more with bulky ligands, so it's shifted to match a like calculated state where there is one. Where H₂ meets a precursor's fragment, the estimate for a top or an added product is instead the median of the like calculated ones, which misses those by 7% on average. Every site is taken to cover 0.2 nm², to match the calculated one, to ignore its neighbours and to trap each molecule that strikes it while it's empty. Desorption follows from that by detailed balance. “At once” marks a constant over kT/h, about 10¹³ s⁻¹, where this theory fails and no spread is given. A reaction's rate is how fast an unreacted site is converted for good, if that were its only reaction. A product can fall back until its by-product leaves, or until a further step uses it up, which is assumed to take a second. Only the time that a site spends unreacted is counted, so a rate can exceed that step's. The rate includes the wait for a molecule, so it can't exceed the collisions, and methods that all reach that limit may still differ on the barrier. Tunnelling, other conformers and a weakly bound molecule's free gliding are left out, so the spread isn't the whole error. These are single steps on an ideal face, and not rates of growth.", "celsius": [150, 250, 350, 450], "gas_pressure_Pa": 10, "log10_collisions_with_a_site_per_second": [5.3, 5.2, 5.2, 5.1], "the_whole_molecule": {"vibrations": "calculated", "entropy_of_adsorption_J_per_mol_K_at_250_C_and_1_bar": -67, "desorption": {"log10_prefactor_per_second_at_250_C": 12.5, "arrhenius_activation_energy_eV_at_250_C": {"rev-vdW-DF2": 0.0, "optB88-vdW": 0.0}, "log10_rate_constant_per_second": {"r²SCAN+rVV10": [12.8, 12.8, 12.7, 12.7], "rev-vdW-DF2": [12.5, 12.5, 12.5, 12.5], "optB88-vdW": [12.5, 12.5, 12.5, 12.5], "HSE06-D3(BJ)": [12.8, 12.8, 12.7, 12.7], "ωB97M-V": ["at once", 13.0, 12.9, 12.8], "spread": [null, 0.5, 0.4, 0.3]}}, "log10_share_of_sites_taken_if_it_did_not_react": {"r²SCAN+rVV10": [-7.5, -7.5, -7.5, -7.5], "rev-vdW-DF2": [-7.2, -7.3, -7.3, -7.3], "optB88-vdW": [-7.2, -7.3, -7.3, -7.3], "HSE06-D3(BJ)": [-7.5, -7.5, -7.5, -7.5], "ωB97M-V": [-7.9, -7.8, -7.8, -7.7], "spread": [0.7, 0.5, 0.5, 0.4]}}, "reactions": [{"equation": "Ru(CO)₃(tmm·H)* + H₂ → RuH(CO)₃* + tmm·H₂", "vibrations": "calculated", "over_its_transition_state_from_the_bound_molecule": {"log10_prefactor_per_second_at_250_C": 10.8, "arrhenius_activation_energy_eV_at_250_C": {"r²SCAN+rVV10": 1.18, "rev-vdW-DF2": 1.2, "optB88-vdW": 1.19, "HSE06-D3(BJ)": 1.16, "ωB97M-V": 1.43}, "log10_rate_constant_per_second": {"r²SCAN+rVV10": [-3.3, -0.6, 1.2, 2.6], "rev-vdW-DF2": [-3.5, -0.8, 1.1, 2.4], "optB88-vdW": [-3.4, -0.7, 1.1, 2.5], "HSE06-D3(BJ)": [-3.0, -0.4, 1.4, 2.7], "ωB97M-V": [-6.2, -3.0, -0.8, 0.8], "spread": [3.2, 2.6, 2.2, 1.9]}}, "log10_reverse_rate_constant_per_second": {"r²SCAN+rVV10": [-6.2, -2.5, 0.0, 1.8], "rev-vdW-DF2": [-5.2, -1.7, 0.7, 2.4], "optB88-vdW": [-5.7, -2.1, 0.4, 2.1], "HSE06-D3(BJ)": [-6.8, -3.0, -0.4, 1.5], "ωB97M-V": [-10.2, -5.7, -2.7, -0.5], "spread": [5.0, 4.0, 3.4, 2.9]}, "desorption_of_its_by_product": {"log10_prefactor_per_second_at_250_C": 17.6, "arrhenius_activation_energy_eV_at_250_C": {"r²SCAN+rVV10": 1.36, "rev-vdW-DF2": 1.23, "optB88-vdW": 1.39, "HSE06-D3(BJ)": 1.25, "ωB97M-V": 1.41}, "log10_rate_constant_per_second": {"r²SCAN+rVV10": [1.4, 4.5, 6.6, 8.1], "rev-vdW-DF2": [2.9, 5.7, 7.6, 8.9], "optB88-vdW": [0.9, 4.1, 6.3, 7.8], "HSE06-D3(BJ)": [2.6, 5.5, 7.4, 8.8], "ωB97M-V": [0.7, 4.0, 6.1, 7.7], "spread": [2.2, 1.7, 1.5, 1.2]}}, "log10_chance_that_a_colliding_molecule_reacts_before_it_leaves": {"r²SCAN+rVV10": [-16.1, -13.3, -11.5, -10.1], "rev-vdW-DF2": [-16.0, -13.3, -11.4, -10.1], "optB88-vdW": [-15.9, -13.2, -11.3, -10.0], "HSE06-D3(BJ)": [-15.8, -13.1, -11.3, -10.0], "ωB97M-V": [-19.3, -16.0, -13.7, -12.0], "spread": [3.5, 2.9, 2.4, 2.0]}, "log10_rate_per_site_per_second_if_it_were_the_only_reaction": {"r²SCAN+rVV10": [-10.8, -8.1, -6.3, -5.0], "rev-vdW-DF2": [-10.8, -8.1, -6.3, -4.9], "optB88-vdW": [-10.6, -8.0, -6.2, -4.9], "HSE06-D3(BJ)": [-10.6, -7.9, -6.1, -4.8], "ωB97M-V": [-14.1, -10.8, -8.5, -6.9], "spread": [3.5, 2.9, 2.4, 2.1]}}, {"equation": "Ru(CO)₃(tmm·H)* + H₂ → RuH(CO)₃(tmm·H)* + H*, with that H on an atom that held the fragment", "note": "By r²SCAN+rVV10 at 150 °C its product mostly falls back, so its rate rests on the assumed further step, and would be higher if that is quicker.", "vibrations": "calculated and estimated", "over_its_transition_state_from_the_bound_molecule": {"log10_prefactor_per_second_at_250_C": 9.7, "log10_rate_constant_per_second": {"r²SCAN+rVV10": [-4.1, -1.5, 0.3, 1.6], "rev-vdW-DF2": [-4.0, -1.4, 0.4, 1.6], "optB88-vdW": [-4.0, -1.3, 0.4, 1.7], "HSE06-D3(BJ)": [-3.2, -0.7, 0.9, 2.1], "ωB97M-V": [-5.4, -2.5, -0.5, 0.9], "spread": [2.2, 1.8, 1.4, 1.2]}}, "log10_rate_per_site_per_second_if_it_were_the_only_reaction": {"r²SCAN+rVV10": [-13.5, -12.9, -12.6, -12.3], "rev-vdW-DF2": [-13.9, -13.2, -12.8, -12.5], "optB88-vdW": [-13.9, -13.2, -12.8, -12.5], "HSE06-D3(BJ)": [-12.0, -11.7, -11.5, -11.4], "ωB97M-V": [-14.2, -13.4, -13.0, -12.7], "spread": [2.2, 1.7, 1.5, 1.3]}}]}, "run_times": ["r²SCAN+rVV10 relaxation, with the learned potential PET-MAD choosing the steps, 10 runs (116 to 128 atoms): 81 to 288 s each on 16 vCPUs (AMD EPYC, Intel Xeon).", "r²SCAN+rVV10 single point, with a search for lower electronic states, 20 runs (116 to 128 atoms): 82 to 303 s each on 16 vCPUs (AMD EPYC, Intel Xeon).", "r²SCAN+rVV10 relaxation of a molecule in the DFT code, with the learned potential PET-MAD choosing the steps, 2 runs (2 to 12 atoms): 13 to 56 s each on 8 vCPUs (AMD EPYC, Intel Xeon).", "r²SCAN+rVV10 single point of a molecule in the DFT code, with a search for lower electronic states, 2 runs (2 to 12 atoms): 18 to 91 s each on 8 vCPUs (AMD EPYC, Intel Xeon).", "search for the step's paths with the learned potential PET-MAD and D3(BJ), 3 runs (128 atoms): 3,047 to 3,961 s each on 32 vCPUs (AMD EPYC, Intel Xeon).", "first guesses at the step's saddles with the learned potential PET-MAD and D3(BJ), 3 runs (128 atoms): 339 to 446 s each on 16 vCPUs (Intel Xeon).", "searches for saddles and their ends with a learned potential, and not DFT, 9 runs (128 atoms): 4 to 174 s each on one shared H100.", "turning groups about their bonds, with no energies, 3 runs: 2 to 3 s each on 4 vCPUs (AMD EPYC).", "checks of the proposed structures with the learned potential PET-MAD and D3(BJ), 3 runs (128 atoms): 226 to 417 s each on 8 vCPUs (AMD EPYC, Intel Xeon).", "r²SCAN+rVV10 search for saddles and their ends in the DFT code, with the learned potential PET-MAD choosing the steps, 2 runs (128 atoms): 1,310 to 1,311 s each on 32 vCPUs (AMD EPYC, Intel Xeon).", "r²SCAN+rVV10 search for saddles and their ends in the DFT code, with the learned potential PET-MAD choosing the steps, 4 runs (128 atoms): 1,093 to 1,986 s each on 16 vCPUs (AMD EPYC, Intel Xeon).", "anneals by molecular dynamics, and relaxations with a learned potential, and not DFT, 2 runs (116 to 128 atoms): 45 to 61 s each on one shared H100.", "rev-vdW-DF2 single point of a molecule in the DFT code, with a search for lower electronic states, 2 runs (2 to 12 atoms): 10 to 40 s each on 8 vCPUs (AMD EPYC, Intel Xeon).", "optB88-vdW single point of a molecule in the DFT code, with a search for lower electronic states, 2 runs (2 to 12 atoms): 10 to 41 s each on 8 vCPUs (AMD EPYC, Intel Xeon).", "HSE06-D3(BJ) single point of a molecule in the DFT code, with a search for lower electronic states, 2 runs (2 to 12 atoms): 9 to 48 s each on 8 vCPUs (AMD EPYC, Intel Xeon).", "ωB97M-V single point of a molecule in the DFT code, with a search for lower electronic states, 2 runs (2 to 12 atoms): 25 to 156 s each on 8 vCPUs (AMD EPYC, Intel Xeon).", "rev-vdW-DF2 single point, with a search for lower electronic states, 2 runs (116 to 126 atoms): 49 to 66 s each on 16 vCPUs (AMD EPYC).", "optB88-vdW single point, with a search for lower electronic states, 2 runs (116 to 126 atoms): 47 to 55 s each on 16 vCPUs (AMD EPYC).", "HSE06-D3(BJ) single point, with a search for lower electronic states, 2 runs (116 to 126 atoms): 308 to 405 s each on 16 vCPUs (AMD EPYC, Intel Xeon).", "ωB97M-V single point, with a search for lower electronic states, 2 runs (116 to 126 atoms): 579 to 925 s each on 16 vCPUs (AMD EPYC).", "rev-vdW-DF2 single points on 4 structures in the DFT code, with a search for lower electronic states (128 atoms): 160 s on 16 vCPUs (AMD EPYC).", "optB88-vdW single points on 4 structures in the DFT code, with a search for lower electronic states (128 atoms): 404 s on 16 vCPUs (AMD EPYC).", "HSE06-D3(BJ) single points on 4 structures in the DFT code, with a search for lower electronic states (128 atoms): 911 s on 16 vCPUs (AMD EPYC).", "ωB97M-V single points on 4 structures in the DFT code, with a search for lower electronic states (128 atoms): 2,845 s on 16 vCPUs (AMD EPYC).", "rev-vdW-DF2 single points on 5 structures in the DFT code, with a search for lower electronic states (128 atoms): 229 s on 16 vCPUs (AMD EPYC).", "optB88-vdW single points on 5 structures in the DFT code, with a search for lower electronic states (128 atoms): 532 s on 16 vCPUs (AMD EPYC).", "HSE06-D3(BJ) single points on 5 structures in the DFT code, with a search for lower electronic states (128 atoms): 965 s on 16 vCPUs (AMD EPYC).", "ωB97M-V single points on 5 structures in the DFT code, with a search for lower electronic states (128 atoms): 3,996 s on 16 vCPUs (AMD EPYC).", "r²SCAN+rVV10 force constants by finite differences in the DFT code, 10 runs (116 to 128 atoms): 83 to 1,218 s each on 16 vCPUs (AMD EPYC, Intel Xeon).", "r²SCAN+rVV10 force constants by finite differences in the DFT code, 2 runs (2 to 12 atoms): 25 to 226 s each on 8 vCPUs (AMD EPYC)."]}